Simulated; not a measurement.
{"formula": "Li4MgCo3O8", "space_group": "C2/m", "property": "magnetic ground state among collinear orders", "method": {"name": "r²SCAN+U (U = 2.3 eV on Co)", "program": "dft", "known_error": "On oxides and halides with a U in our tests, it told rightly whether a magnet has a net moment or is an antiferromagnet in 158 of 184, missed measured ordered moments by 0.3 μB on average, and gave an order to 10 of 11 that really have none. Its competing phases and elements may have used any of our builds. Put on one zero, their energies agreed within 0.13 meV per atom in nine of ten, but about one magnetic run in fifty ended in another state."}, "notes": ["The moments are spins alone, and a site's is that within a sphere whose radius is about 0.4 of its atom's shortest bond.", "A label such as Co1 counts that element's sites, in the structure's order.", "In our tests on oxides, the gap in r²SCAN with a U missed measured ones by 0.5 eV on average, and was about as often too wide as too narrow.", "With a U, an order of the d orbitals can distort a crystal far more than it really does."], "caution": "Some of these results are doubtful; see the notes after them.", "values": {"magnetic_order": "antiferromagnetic", "kind_of_order_is_decided_in_this_method": true, "net_moment_μB_per_formula_unit": 0.0, "site_moments_μB": {"Co1": [0.95, -0.95], "O2": [0.05, -0.05]}, "list_of_orders": [{"order": "the ground state's order (spins opposed in 2/3 of the Co1–Co1 pairs at 5.67 Å, all at 5.71 Å and half at 5.73 Å)", "energy_meV_per_magnetic_atom": -1.2}, {"order": "spins opposed in 2/3 of the Co1–Co1 pairs at 5.67 Å, none at 5.71 Å and half at 5.73 Å", "energy_meV_per_magnetic_atom": -0.8}, {"order": "spins opposed in none of the Co1–Co1 pairs at 5.67 Å, all at 5.71 Å and all at 5.73 Å", "energy_meV_per_magnetic_atom": -0.7}, {"order": "spins opposed in 2/3 of the Co1–Co1 pairs at 5.67 Å, all at 5.71 Å and none at 5.73 Å", "energy_meV_per_magnetic_atom": 0.0}, {"order": "parallel spins", "energy_meV_per_magnetic_atom": 0}]}, "structure": {"cell": {"a": 9.809, "b": 5.669, "c": 5.713, "beta": 124.71}, "sites": [["Li", "2a", 0, 0, 0], ["Li", "2b", 0, 0.5, 0], ["Li", "4e", 0.25, 0.25, 0], ["Mg", "2c", 0, 0, 0.5], ["Co", "2d", 0, 0.5, 0.5], ["Co", "4f", 0.25, 0.25, 0.5], ["O", "4i", 0.2478, 0, 0.7262], ["O", "4i", 0.261, 0, 0.2818], ["O", "8j", 0.0118, 0.2657, 0.2793]], "relaxed_in": "r²SCAN+U (U = 2.3 eV on Co)", "starting_structure": "a calculated one from the Materials Project"}, "ground_state": {"method": "r²SCAN+U", "program": "dft", "energy_above_hull_meV_per_atom": 21}, "notes_on_the_results": {"notes": ["By their coarse meshes of k-points, the list's energies can be several meV off.", "The crystal's structure is within 0.1 Å of space group R-3m.", "The crystal's relaxation began in space group R-3m with 16 atoms in the primitive cell, and didn't keep that symmetry.", "One compound that might be among its lowest competing phases, Li₁₄MgCo₁₃O₂₈ (from the Materials Project, space group P-1, with 56 atoms in its primitive cell), went uncalculated, so the energy above the hull may be too low.", "Spins are opposed in 2/3 of the Co1–Co1 pairs at 5.67 Å and in all at 5.71 Å. The spins form alternating (−1 1 1) layers, 4.0 Å apart.", "This is the lowest state found from 12 collinear starts. The list's distances and energies, per magnetic atom, are from rougher runs with fewer k-points, on the structure relaxed from parallel spins. With the full k-points, and relaxed only where that promised a gain, this state lies 1.2 meV per magnetic atom below parallel spins. Relaxing this order promised next to no gain, so its structure is the one to which the parallel start relaxed. The list leaves out further states, from +0.1 up. The atoms that count as magnetic here are 1/3 of the Co.", "The electrons with a U may settle in several states, and this is the lowest that a search found in this cell. The orbitals with a U have less symmetry than the starting structure, and the atoms were free to follow. A run that starts from free atoms' orbitals, with high parallel spins, ends instead in a metal with moments of 2.8 μB. That lies 163 meV per atom above the lowest state that a search of the orbitals finds, with both on a starting guess that a learned potential had relaxed and DFT hadn't."]}}